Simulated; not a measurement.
{"formula": "Sc2CoNi", "space_group": "P4/mmm", "property": "magnetic moments under pressure", "method": {"name": "r²SCAN, from cells of slightly less and more volume with the shape and atoms relaxed, at 0 K", "program": "dft", "known_error": "In our tests of r²SCAN on three strongly magnetic metals, the net moment's fall with pressure was within 12% of the measured one in two of them, but three times too small in YFe₂, and in 29 crystals whose d ln m/d ln V was 1 or more, another meta-GGA found no magnetic order in half, and typically differed by a factor of two in the rest."}, "notes": ["The remaining notes are on the crystal's structure and ground state.", "r²SCAN can give a metal moments that are too large, or that the real one lacks, and can choose the wrong order."], "structure": {"cell": {"a": 3.158, "c": 6.25}, "sites": [["Sc", "2g", 0, 0, 0.2473], ["Co", "1c", 0.5, 0.5, 0], ["Ni", "1d", 0.5, 0.5, 0.5]], "relaxed_in": "r²SCAN", "starting_structure": "a calculated one from the Alexandria database"}, "values": {"log_moment_slope_with_log_volume": 1.9, "hydrostatic_bulk_modulus_GPa": 109}, "ground_state": {"method": "r²SCAN", "program": "dft", "energy_above_hull_meV_per_atom": 0, "magnetic_order": "ferromagnetic"}, "notes_on_the_results": {"notes": ["With 2% less and more volume (steps of 0.02 in ln V), and the shape and atoms relaxed, in the same magnetic order, the pressure changes by +2.27 and −2.09 GPa, which is a bulk modulus of 109 GPa. Each 1% of volume changes a by 0.32% and c by 0.35%.", "The integral of the spin density's size, which is 0.61 μB per atom, changes by −3.77% when squeezed and by +3.84% when stretched, so d ln m/d ln V is 1.90. The net moment changes by +0.002 and −0.003 μB per formula unit."]}, "run_times": {"this_property": ["r²SCAN relaxation in a fixed cell, 5 runs (4 atoms, 3,388 k-points, spin-polarised): from 11 s (1 step) to 19 s (3 steps) on 16 vCPUs (Intel Xeon), summing to 75 s."]}}